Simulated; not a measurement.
{"formula": "La8Si3Sb3", "space_group": "C2", "property": "Mössbauer parameters", "of": {"nucleus": "121Sb"}, "method": {"name": "r²SCAN+rVV10", "program": "dft", "known_error": "In our tests its isomer shifts missed 16 measured ones by 0.5 mm/s on average, and its quadrupole couplings missed 83 measured ones of various elements, three of them Sb's, by 10% in the median."}, "notes": ["The parameters are for atoms at rest. Velocities are for the γ ray of 37.13 keV. The coupling is eQVzz, for the ground level's tabulated quadrupole moment Q of −543 mb (Stone, IAEA, INDC(NDS)-0833, 2021). A site's number counts its element's sites in the structure's order.", "The isomer shift is against InSb, from the density at the nucleus by a straight line that is fitted to the measured shifts of 16 sites. In our tests that line put InSb itself at +0.47 mm/s, and not at zero. How well it ranks similar crystals hasn't been tested.", "Spin–orbit coupling is left out, which can move the gradients at and beside Sb. In our tests it moved some heavy elements' by next to nothing, and Bi's in Bi₂Se₃ by over half.", "Where the asymmetry is near 1, the signs and Vzz's axis say little."], "structure": {"cell": {"a": 13.367, "b": 9.459, "c": 9.567, "beta": 135.03}, "sites": [["La", "4c", 0.0583, 0, 0.3738], ["La", "4c", 0.0615, 0.3548, 0.2295], ["La", "4c", 0.1779, 0.7435, 0.1015], ["La", "4c", 0.1924, 0.614, 0.7698], ["Si", "2a", 0, 0.0475, 0], ["Si", "4c", 0.249, 0.4294, 0.1249], ["Sb", "2b", 0, 0.3093, 0.5], ["Sb", "4c", 0.129, 0.6765, 0.3813]], "relaxed_in": "r²SCAN+rVV10", "starting_structure": "a guess, made by putting other elements into another crystal's structure, and relaxing or resizing it with learned potentials"}, "values": {"sites": {"Sb1": {"isomer_shift_mm_per_s": 1.2, "quadrupole_coupling_mm_per_s": 2.43, "Vzz_1e21_V_per_m2": -5.53, "asymmetry": 0.91, "Vzz_axis": "at 13° to its shortest bond (to La)"}, "Sb2": {"isomer_shift_mm_per_s": 1.19, "quadrupole_coupling_mm_per_s": -2.85, "Vzz_1e21_V_per_m2": 6.5, "asymmetry": 0.55, "Vzz_axis": "at 80° to its shortest bond (to La)"}}, "mean_isomer_shift_mm_per_s": 1.19}, "ground_state": {"method": "r²SCAN+rVV10", "program": "dft", "energy_above_hull_meV_per_atom": 7, "magnetic_order": "none"}, "notes_on_the_results": {"notes": ["By Löwdin's projections, Sb1's valence shell holds 1.51 s and 3.80 p electrons, of which the p orbital along the axis of Vzz holds 1.28 electrons, and the two across it 1.26 each on average; Sb2's valence shell holds 1.51 s and 3.79 p electrons, of which the p orbital along the axis of Vzz holds 1.25 electrons, and the two across it 1.27 each on average. These counts move charge from anions to cations, so they compare only between sites with like neighbours, and to about 0.03 electron. In our tests an imbalance of under 0.2 electron followed the gradient poorly. In a few test crystals an s electron was worth about −19 mm/s of shift, and a p electron +1."]}, "run_times": {"this_property": ["r²SCAN+rVV10 single point with electric field gradients, 2 runs (14 atoms): 32 s (6×6×6 k-mesh) and 64 s (500 k-points) on 16 vCPUs (AMD EPYC).", "r²SCAN+rVV10 single point (14 atoms, 6×6×6 k-mesh): 49 s on 16 vCPUs (AMD EPYC).", "Together these used 39 vCPU-minutes."]}}